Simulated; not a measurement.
{"formula": "Sr2NiPtIn4", "space_group": "Amm2", "property": "orbital make-up of the electronic states", "method": {"name": "r²SCAN, with Löwdin's projections of the states", "program": "our DFT code", "known_error": "In our tests on 61 crystals, our DFT code and VASP agreed within 0.05 eV on a centre and 1 point on a share nine times in ten, but another choice of orbitals often changes a share by 10 to 60% of itself, and typically moves a centre by 0.1 eV, or by 0.3 for an early metal's d and 0.7 for a metal's p."}, "notes": ["Our DFT code projects the states on free atoms' orbitals, made orthogonal by Löwdin's method, and our own script averages over energy, so counts and shares are approximate.", "A shell's centre is the mean energy of the middle 80% of its filled states, over all its element's atoms, and its marks are the means around their 10% and 90% points. Its count includes its share of the bonds, so a formally empty shell has one too.", "Energies are from the Fermi level, and states are counted down to −12 eV, or −17 for In 5s and In 5p. A shell may have gaps between its marks, so its centre is a mean and needn't be a level. Weight in a distant band can pull a mark far out, and the centre too.", "Densities of states are of both spins, and are converged to about 5%, except beside narrow peaks and in dips. Those at the Fermi level are averaged over about 0.1 eV, so beside a steep edge they take in its tail.", "The rest of the states lies in shells that aren't named, such as most elements' outer s, or in no orbital, as between the atoms. Most metals' empty p shells aren't projected on, so their neighbours' counts and shares take in part of that weight.", "The empty d shell of Sr is projected on for the shares, and not for the counts.", "The d shell of Sr is wide enough to take in part of the neighbours' states, so its weight at the Fermi level can be too high.", "These states are calculated without spin–orbit coupling, which would split In 5p and Pt 5d."], "values": {"filled_shells": {"Ni 3d": {"electrons_per_atom": 9.0, "centre_eV": -1.5, "lower_mark_eV": -2.2, "upper_mark_eV": -0.9}, "Pt 5d": {"electrons_per_atom": 9.2, "centre_eV": -3.27, "lower_mark_eV": -4.5, "upper_mark_eV": -2.0}, "In 5s": {"electrons_per_atom": 1.3, "centre_eV": -5.64, "lower_mark_eV": -8.1, "upper_mark_eV": -1.7}, "In 5p": {"electrons_per_atom": 2.4, "centre_eV": -2.64, "lower_mark_eV": -6.3, "upper_mark_eV": -0.5}}, "states_at_the_fermi_level_per_eV_per_atom": 0.42, "mean_states_per_eV_per_atom_in_ranges_from_the_fermi_level": {"−1.5 to 0 eV": 0.77, "−0.3 to 0 eV": 0.41, "0 to 0.3 eV": 0.45, "0 to 1.5 eV": 0.37}, "shares_at_the_fermi_level_percent": {"In 5p": 48, "Sr 4d": 20, "Ni 3d": 13, "In 5s": 6, "Pt 5d": 6, "the rest": 8}, "states_at_the_fermi_level_per_eV_per_atom_of_its_element": {"Sr 4d": 0.34, "Ni 3d": 0.42, "Pt 5d": 0.19, "In 5s": 0.049, "In 5p": 0.4}}, "structure": {"cell": {"a": 7.843, "b": 4.43, "c": 11.09}, "sites": [["Sr", "2a", 0, 0, 0], ["Sr", "2b", 0.5, 0, 0.1117], ["Ni", "2a", 0, 0, 0.2754], ["Pt", "2b", 0.5, 0, 0.8327], ["In", "4c", 0.1879, 0, 0.7116], ["In", "4c", 0.2961, 0, 0.3944]], "relaxed_in": "r²SCAN", "starting_structure": "a calculated one from the Open Quantum Materials Database"}, "ground_state": {"method": "r²SCAN", "program": "our DFT code", "energy_above_hull_meV_per_atom": 30, "magnetic_order": "none"}, "notes_on_the_results": {"notes": ["Within 1.5 eV of the Fermi level the density of states, per eV and atom and averaged over about 0.1 eV, is highest (1.80) at the lower end of that range. Within 1.5 eV of the Fermi level it is lowest (0.27) at +1.05 eV."]}, "run_times": {"this_property": ["Our DFT code, r²SCAN single point with density of states, 2 runs (8 atoms, 405 k-points, 2,304-point k-mesh for the density of states): 60 to 64 s each on 16 vCPUs (AMD EPYC).", "Of these, the runs added for the analysis of the shells (methods run: r²SCAN) used 16 vCPU-minutes.", "Of these, the runs added for the analysis of the Fermi level (methods run: r²SCAN) used 17 vCPU-minutes.", "A calculation may also rest on runs that weren't added for it."]}}